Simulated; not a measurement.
{"material": "amorphous In₄₄Ga₃₀Zr₂₆ oxide", "nominal_atomic_percent": {"Ga": 11.41, "In": 16.73, "O": 61.98, "Zr": 9.89}, "how_its_cells_were_made": "The learned potential PET-MAD-S 1.6 cooled 6 melts of about 100 atoms (starting temperature 3600 to 4000 K) at 79 to 250 K/ps, with its pressure corrected to DFT's, to 45% of their starting temperature, and then to 300 K in a few ps. VASP, in r²SCAN+rVV10 without spin, then relaxed each glass's atoms and volume at 0 K. Springs kept the hot anions from pairing. So fast a quench leaves more disorder than a real glass has, and the composition may really crystallise or unmix.", "cell": "Number 1 of 6. One cell's values scatter about the glass's.", "atoms_in_the_cell": {"Ga": 11, "In": 17, "O": 62, "Zr": 10}, "structure": {"method": "A learned potential's quench, last relaxed in r²SCAN+rVV10 by our DFT code.", "cubic_cell_side_angstrom": 10.935, "positions_angstrom": {"Ga": [[9.38, 7.74, 5.17], [5.76, 2.25, 5.22], [3.96, 3.65, 7.57], [1.8, 7.87, 10.76], [0.11, 8.43, 2.62], [3.87, 5.09, 10.46], [1.68, 2.61, 10.0], [4.25, 6.92, 7.71], [7.87, 8.94, 2.46], [10.9, 0.98, 5.41], [0.77, 3.66, 4.14]], "In": [[3.19, 8.52, 2.48], [9.19, 7.63, 10.79], [5.34, 8.64, 5.11], [8.11, 10.87, 5.18], [6.67, 5.44, 9.44], [5.43, 0.24, 7.65], [9.53, 3.01, 10.48], [3.18, 3.09, 2.3], [3.32, 5.76, 4.68], [3.41, 0.22, 10.93], [3.0, 0.4, 4.37], [0.97, 5.24, 0.78], [0.37, 0.82, 2.15], [0.44, 7.59, 7.91], [7.65, 8.48, 7.91], [5.77, 2.82, 10.88], [2.54, 10.05, 7.37]], "O": [[9.89, 5.85, 1.08], [9.51, 3.26, 8.06], [2.81, 3.68, 0.23], [0.34, 3.95, 10.16], [1.1, 9.94, 2.87], [3.31, 7.87, 4.45], [1.5, 0.05, 5.74], [0.16, 2.75, 5.75], [4.59, 1.69, 3.85], [8.12, 6.84, 9.18], [9.87, 3.9, 3.6], [7.2, 8.48, 0.36], [4.84, 4.01, 9.21], [0.58, 1.6, 8.77], [2.42, 6.17, 10.44], [7.61, 3.69, 10.09], [7.6, 7.04, 2.54], [6.33, 1.34, 9.35], [7.12, 1.32, 3.96], [3.61, 0.2, 8.81], [4.38, 1.76, 1.13], [5.57, 6.54, 4.39], [0.76, 9.64, 8.32], [8.39, 6.16, 5.09], [6.84, 9.75, 6.39], [4.82, 7.41, 1.57], [7.58, 4.43, 2.48], [9.64, 0.35, 6.66], [6.94, 4.44, 7.57], [2.31, 3.48, 8.34], [10.56, 7.12, 3.85], [4.9, 6.76, 9.47], [4.26, 5.31, 6.71], [7.75, 10.65, 1.63], [6.17, 9.53, 9.08], [0.2, 7.59, 9.99], [1.58, 1.16, 0.36], [5.92, 7.34, 6.93], [3.17, 9.04, 0.02], [0.23, 5.69, 7.37], [4.53, 2.19, 6.67], [9.83, 2.12, 1.4], [8.91, 9.61, 9.44], [8.82, 1.19, 9.66], [1.48, 7.5, 1.66], [5.51, 4.97, 0.51], [1.88, 4.51, 5.37], [9.57, 8.22, 6.9], [8.79, 9.17, 4.18], [5.43, 10.44, 0.46], [1.69, 1.95, 3.43], [7.02, 1.5, 6.56], [2.72, 7.9, 7.65], [9.83, 0.98, 3.88], [6.95, 2.01, 1.43], [6.41, 3.9, 4.88], [6.2, 9.57, 3.41], [1.5, 4.45, 2.59], [4.24, 4.73, 3.05], [9.63, 8.76, 1.55], [3.76, 10.49, 2.59], [4.18, 10.27, 6.0]], "Zr": [[5.3, 8.43, 10.77], [0.47, 3.81, 7.45], [8.41, 2.51, 2.83], [7.68, 2.62, 8.12], [7.44, 10.7, 10.53], [9.15, 5.71, 2.96], [5.77, 0.45, 2.41], [10.27, 0.09, 8.53], [5.9, 5.78, 2.44], [6.65, 5.53, 5.85]]}}, "density": {"method": "The volume that VASP's r²SCAN+rVV10 gave after the learned potential's quench.", "known_error": "It was 4% from the measured density (root mean square) in 45 oxide glasses and dense films.", "g_per_cm3": 5.87}, "thermal_conductivity": {"method": "Calculated by the harmonic theory of Allen and Feldman, in r²SCAN+rVV10 without spin, by our plane-wave PAW DFT code. That relaxed the cell's atoms again at its volume, to 0.003 eV/Å, and found its force constants by perturbation theory, at 500 eV and Γ. They were interpolated to 4×4×4 wavevectors, with the long-ranged forces of the Born charges. A mode's diffusivity sums its couplings to the others by the heat flux, and we gave that sum's delta function a Gaussian's standard deviation of 1 meV, which is four spacings of the lower half of the modes. The modes have Bose–Einstein statistics, and the structure is frozen at every temperature. Anharmonicity, the long free paths of sound waves, any electrons' heat and a film's interfaces are left out.", "known_error": "It usually reads low, and it failed its check on films. For about 55 bulk oxide glasses at room temperature, it gave a median 0.8 of the measured value, and 0.65 to 1.1 for eight in ten. About a quarter of those were measured as diffusivities, which we multiplied by our own heat capacities. For 19 oxide and nitride films the median was 0.8 too, but that range was 0.5 to 1.6, and it predicted the changes between one laboratory's films no better than assuming none. In–Zn and In–Ga–Zn oxides read 0.45 to 0.75, and no oxide of Hf or Zr could be checked. Other temperatures are nearly unchecked, and the cold values can be much lower still, as Si₃N₄'s was at 100 K.", "cautions": ["Some of these results are doubtful; see the notes after them."], "at_300_k_w_per_m_k": 0.855, "along_x_y_and_z_at_300_k_w_per_m_k": [0.888, 0.861, 0.815], "by_temperature_w_per_m_k": {"100 K": 0.46, "150 K": 0.62, "200 K": 0.729, "250 K": 0.803, "300 K": 0.855, "400 K": 0.917, "500 K": 0.952, "600 K": 0.972}, "notes_on_the_results": {"cautions": ["In this cell, the Bragg reflections are near or over our limit for a glass, so there may be some crystalline order."]}}, "dielectric_response": {"method": "Perturbation theory in r²SCAN+rVV10 by our DFT code, on a shifted 2×2×2 mesh, with the ions' part from the harmonic modes at Γ. One soft mode can dominate that part in a cell.", "known_error": "These weren't themselves checked against measurements. In 356 oxide cells both constants were a median 2% above those of a method in VASP, whose static constant erred by about 25% against measured oxides. That one was 1.6 to 1.8 times too high for five of nine films with much La or Zr, and only 0.4 to 0.6 of the four highest measured constants, those of Nb₂O₅, SrTa₂O₆, LaLuO₃ and a bismuth borate.", "electronic_dielectric_constant": 4.17, "static_dielectric_constant": 16.4, "mean_born_charges_e": {"Ga": 3.02, "In": 3.33, "O": -2.24, "Zr": 4.87}}, "notes_on_the_results": {"remarks": ["1 of the 6 melts showed Bragg peaks at first, and ended amorphous only when cooled again, faster."]}, "run_times": ["r²SCAN+rVV10 relaxation, perturbation theory with a field and Allen–Feldman sums in our DFT code (100 atoms): 715 s on 16 vCPUs (AMD EPYC)."]}